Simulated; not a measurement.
{"formula": "PaSiO4", "space_group": "I4_1/amd", "property": "band gap", "method": {"name": "HSE06, without phonons or spin–orbit coupling", "program": "dft", "known_error": "We have no test on such magnets, and in our tests on four magnetic dioxides of actinides HSE06 missed the measured gap by 0.3 eV on average."}, "notes": ["Whether the gap is direct is judged in the zone of the magnetic cell, which is twice as large as the crystal's primitive cell and folds its bands.", "Spin–orbit coupling, which is left out, splits a partly filled f shell, and may change this gap markedly.", "The remaining notes are on the crystal's structure and ground state.", "Few compounds of Pa have been made, so a missing competing phase is likelier than usual.", "A partly filled 5f shell has several states in r²SCAN, and a calculation can end in one that is up to 0.1 eV per atom above the lowest, with another gap and another ranking of the magnetic orders.", "r²SCAN puts the filled 5f levels of protactinium too high and the empty ones too low, so the real gap may be much wider than r²SCAN's, as it was by 1.5 to 2 eV in our tests of three dioxides.", "r²SCAN can choose the wrong magnetic order, or give one to a crystal that really has none."], "caution": "The crystal's structure or ground state is in some doubt; see the notes after the results.", "structure": {"origin_choice": 2, "cell": {"a": 7.05, "c": 6.314}, "sites": [["Pa", "4a", 0, 0.75, 0.125], ["Si", "4b", 0, 0.25, 0.375], ["O", "16h", 0, 0.0719, 0.2089]], "relaxed_in": "r²SCAN", "starting_structure": "a guess, made by putting other elements into another crystal's structure, and relaxing or resizing it with learned potentials"}, "values": {"band_gap_eV": 2.66, "gap_type": "indirect", "least_direct_gap_eV": 2.73, "band_gap_with_spin_orbit_eV": null, "sizes_of_the_largest_moments_within_atomic_spheres_μB": {"Pa": 0.83}}, "ground_state": {"method": "r²SCAN", "program": "dft", "energy_above_hull_meV_per_atom": 13, "band_gap_eV": 0.52, "band_gap_with_spin_orbit_eV": 0.42, "magnetic_order": "antiferromagnetic"}, "notes_on_the_results": {"notes": ["HSE06 with spin–orbit coupling isn't set up here for magnets. The change that the coupling makes in r²SCAN would leave a gap of 2.56 eV, but what it does to this partly filled shell there needn't hold in HSE06.", "The remaining notes are on the crystal's structure and ground state.", "The ground state's moments on protactinium are the spins alone, without the orbital moments that spin–orbit coupling brings. The real moments on protactinium, and their order, may be quite different, or they may vanish."]}, "run_times": {"this_property": ["HSE06 single point, 2 runs (24 atoms, 32 k-points, spin-polarised): 5.8 to 28 min each on 16 vCPUs (Intel Xeon).", "PBEsol+U single point, 2 runs (24 atoms, 10 k-points, spin-polarised): 29 s to 3.4 min each on 4 vCPUs (Intel Xeon).", "PBEsol+U search for the lowest filling of the orbitals (24 atoms, 10 k-points, spin-polarised, light settings): 3.1 min on 4 vCPUs (Intel Xeon).", "Together these used 9.5 vCPU-hours."]}}